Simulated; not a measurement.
{"formula": "Mg5Sb", "space_group": "Cmmm", "property": "relaxed structure and formation energy", "method": {"name": "r²SCAN", "program": "dft", "known_error": "On alloys and other crystals with few anions or none in our tests, it missed measured formation enthalpies by 0.05 eV per atom and volumes by 1.5% on average. Its competing phases and elements may have used any of our builds. Put on one zero, their energies agreed within 0.13 meV per atom in nine of ten, but about one magnetic run in fifty ended in another state."}, "notes": ["A learned potential took the relaxation's first steps, and DFT finished it. No distortion of lower symmetry was looked for, except any that an order of spins or orbitals brings, so the crystal may be unstable against one.", "The values with spin–orbit coupling rest on a further run, with no atom moved. All the others leave it out.", "The hull is built from a list of measured and predicted phases of these elements, in the same method. Most of those were relaxed by a learned potential and then loosely by DFT, which in a few left the potential's cell as it was.", "The states at the Fermi level are averaged over about 0.1 eV.", "A label such as Mg1 counts that element's sites, in the structure's order.", "The formation energy is relative to hcp Mg and rhombohedral Sb."], "values": {"formation_energy_eV_per_atom": -0.107, "energy_above_hull_meV_per_atom": 108, "cohesive_energy_eV_per_atom": 1.96, "band_gap_eV": 0.0, "states_at_fermi_level_per_eV_per_atom": 0.38, "unenhanced_sommerfeld_coefficient_mJ_per_K2_per_mol_of_atoms": 0.89, "density_g_per_cm3": 2.98, "volume_Å3_per_atom": 22.57, "magnetic_order": "none", "formation_energy_with_spin_orbit_eV_per_atom": -0.106, "band_gap_with_spin_orbit_eV": 0.0, "states_at_fermi_level_with_spin_orbit_per_eV_per_atom": 0.38, "dimensions_of_bonding": 3, "is_polar": false, "nearest_neighbours_Å": {"Mg–Mg": 3.11, "Mg–Sb": 3.11}, "neighbours": {"Mg1": "4 Sb at 3.11 Å and 8 Mg (4 at 3.22 and 4 at 3.24 Å)", "Mg2": "10 Mg at 3.11 to 3.24 Å and 2 Sb at 3.24 Å [cuboctahedron]", "Mg3": "10 Mg at 3.11 to 3.22 Å and 2 Sb at 3.21 Å [cuboctahedron]", "Sb": "12 Mg (4 at 3.11, 4 at 3.21 and 4 at 3.24 Å) [cuboctahedron]"}, "lowest_mixture_of_other_formulas": [{"formula": "Mg", "share_of_atoms": 0.583}, {"formula": "Mg3Sb2", "space_group": "Ia-3", "share_of_atoms": 0.417, "formation_energy_eV_per_atom": -0.517, "structure_is_from": "the Materials Project"}], "energy_above_that_mixture_meV_per_atom": 108}, "structure": {"cell": {"a": 4.386, "b": 14.022, "c": 4.403}, "sites": [["Mg", "2a", 0, 0, 0], ["Mg", "4i", 0, 0.3303, 0], ["Mg", "4j", 0, 0.1673, 0.5], ["Sb", "2c", 0.5, 0, 0.5]], "relaxed_in": "r²SCAN", "before_relaxation": {"source": "a calculated one from the Alexandria database", "space_group": "Cmmm", "cell": {"a": 4.494, "b": 13.86, "c": 4.458}, "sites": [["Mg", "2a", 0, 0, 0], ["Mg", "4i", 0, 0.3297, 0], ["Mg", "4j", 0, 0.168, 0.5], ["Sb", "2c", 0.5, 0, 0.5]]}}, "notes_on_the_results": {"notes": ["The Mg₃Sb₂ in the mixture lies 21 meV per atom below its usual form, which is in space group P-3m1 (COD 1539534).", "Another structure of this formula, one from the Materials Project in space group R32, lies 48 meV per atom above the crystal.", "No moments survive from a start with parallel spins."]}, "run_times": {"relaxation_and_ground_state": ["The learned potential PET-MAD, first guess at the structure, which DFT may not use (6 atoms): 12 s on 4 vCPUs (Intel Xeon).", "r²SCAN single point, 4 runs (6 atoms): from 7 s (240 k-points, light settings) to 17 s (672 k-points) on 4 vCPUs (Intel Xeon), summing to 43 s.", "r²SCAN relaxation (6 atoms, 270 k-points, 5 steps): 9 s on 4 vCPUs (AMD EPYC).", "r²SCAN relaxation (6 atoms, 672 k-points, 5 steps): 6 s on 16 vCPUs (AMD EPYC).", "r²SCAN single point with band energies (6 atoms, 336 k-points, bands at 286 k-points): 4 s on 16 vCPUs (Intel Xeon).", "r²SCAN single point with density of states (6 atoms, 189 k-points, 1,512-point k-mesh for the density of states): 15 s on 4 vCPUs (Intel Xeon).", "r²SCAN+SOC single point with density of states (6 atoms, 189 k-points, 1,512-point k-mesh for the density of states): 18 s on 16 vCPUs (Intel Xeon).", "Together these used 13 vCPU-minutes."]}}